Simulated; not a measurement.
{"formula": "MgTiIrAl", "space_group": "F-43m", "property": "effective masses", "method": {"name": "r²SCAN without spin–orbit coupling or phonons, as the bare bands' conductivity masses, averaged over each edge's carriers at 300 K", "program": "The DFT code and BoltzTraP2 26.3.1", "known_error": "In our tests against HSE06 with spin–orbit coupling, r²SCAN's mean masses were 8% off for the electrons of 12 semiconductors and 13% off for the holes of nine, which were mostly too light."}, "notes": ["The distance to the next band is the least at one k-point, among the states within 0.1 eV of the edge.", "Spin–orbit coupling on its heavy atoms can change the masses markedly.", "Spin–orbit coupling splits a degenerate valence top, and in our tests on nine cubic crystals made the holes' density-of-states mass 1.8 times lighter.", "The remaining notes are on the crystal's structure and ground state.", "In an intermetallic compound, boride, carbide or silicide of a transition metal, the gap in r²SCAN can be too wide as well as too narrow."], "values": {"electron_mass_mₑ": 0.96, "electron_density_of_states_mass_mₑ": 1.9, "effective_density_of_conduction_states_at_300_K_per_cm3": 6.5e+19, "conduction_bottom_at": "X", "distance_to_the_next_conduction_band_eV": 0.17, "hole_mass_mₑ": 1.1, "hole_density_of_states_mass_mₑ": 4.4, "effective_density_of_valence_states_at_300_K_per_cm3": 2.3e+20, "valence_top_at": "L", "distance_to_the_next_valence_band_eV": 0.0}, "structure": {"cell": {"a": 6.215}, "sites": [["Mg", "4a", 0, 0, 0], ["Ti", "4c", 0.25, 0.25, 0.25], ["Ir", "4b", 0.5, 0.5, 0.5], ["Al", "4d", 0.75, 0.75, 0.75]], "relaxed_in": "r²SCAN", "starting_structure": "a calculated one from the Open Quantum Materials Database"}, "ground_state": {"method": "r²SCAN", "program": "dft", "energy_above_hull_meV_per_atom": 7, "magnetic_order": "none"}, "notes_on_the_results": {"notes": ["Two bands meet at the valence top, to within 5 meV."]}, "run_times": {"this_property": ["r²SCAN single point with band energies, 6 runs (4 atoms, 6×6×6 k-mesh): from 6 s (bands at 99 k-points) to 16 s (bands at 320 k-points) on 4 vCPUs (AMD EPYC), summing to 61 s.", "BoltzTraP2, band interpolation and Boltzmann transport (4 atoms, 4 bands, 592 irreducible k-points): 62 s on 4 vCPUs (AMD EPYC).", "Together these used 8.2 vCPU-minutes."]}}